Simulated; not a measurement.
{"material": "β-AlGaO₃/β-Al₁.₅Ga₀.₅O₃ on β-Al₁.₅Ga₀.₅O₃(001)", "family": "junctions of β-Ga₂O₃'s alloys", "design": {"substrate": "beta-Al1.5Ga0.5O3", "face": "001", "first": "beta-AlGaO3", "second": "beta-Al1.5Ga0.5O3"}, "junction": "β-AlGaO₃/β-Al₁.₅Ga₀.₅O₃ on β-Al₁.₅Ga₀.₅O₃(001)", "structure": "β-gallia", "substrate": "β-Al₁.₅Ga₀.₅O₃", "face": "(001)", "method": {"program": "dft", "version": "0.2.0 for most permittivities and relaxations of superlattices", "settings": "PAW at 520 eV. Each layer is relaxed in r²SCAN as a strained bulk crystal. Its band edges are those of a dielectric-dependent hybrid, which is PBE0 with its share of exact exchange set once to the inverse of the layer's electronic permittivity in r²SCAN. r²SCAN adds the shifts from a finer k-mesh and from spin–orbit coupling. The potentials at the atoms of an r²SCAN superlattice line up the two layers, whose middles are held while the interfaces relax, and the barriers are the mean of its two interfaces'."}, "check_against_measurements": {"summary": "The barrier for electrons was compared with 10 measured junctions of β-(Al,Ga)₂O₃ on β-Ga₂O₃ (Bhuiyan et al., 2020, 2021 and 2023; Wakabayashi et al., 2018), each a valence offset from photoemission plus measured gaps, with up to 52% Al, which was rounded to eighths. Its mean error was 0.07 eV in a value and 0.12 eV in a change between two junctions, but nine of the ten come from one laboratory and are uncertain by 0.15 to 0.2 eV, and four are on (100), which isn't offered here since its calculated value depends by up to 0.2 eV on where the alloy's cell is cut. The barrier for holes, on which the type of alignment rests, failed its check, and the face's effect, alloys with In or more Al, other substrates and the gaps are unchecked.", "properties": {"barrier for electrons": {"bar": "met", "least_change_taken_as_resolved": "0.2 eV"}}, "failed": {"barrier for holes": "an error in a change of 0.133 eV, against a bar of 0.06 and 0.125 for predicting no change"}}, "warnings": "An alloy is one small ordered cell, the interfaces are undoped, and the atoms don't vibrate. Whether a layer could be grown, or would relax its strain, separate or take another structure, is untested.", "definitions": "The barrier for electrons is the second layer's conduction edge less the first's, and that for holes is the first's valence edge less the second's. Of the four methods, the last is the result, and the only one that the check against measurements speaks of. The substrate only sets the lattice in the plane. Strain is positive under tension, against a lattice that in an alloy is interpolated linearly between calculated ones.", "barriers_from_the_first_layer_into_the_second_eV": {"r²SCAN": {"electrons": 0.368, "holes": 0.034}, "HSE06": {"electrons": 0.338, "holes": 0.046}, "dielectric-dependent hybrid": {"electrons": 0.403, "holes": 0.165}, "that hybrid with spin–orbit coupling": {"electrons": 0.403, "holes": 0.165}}, "calculated_alignment": "straddling (type I)", "layers": [{"material": "β-AlGaO₃", "is_an_ordered_model_of_an_alloy": true, "strains_along_the_cell_vectors_in_the_plane_percent": [-0.93, -1.08], "principal_strains_in_the_plane_percent": [-1.08, -0.93], "strain_along_the_growth_percent": 0.39, "mean_bonds_A": {"Al–O": 1.921, "Ga–O in tetrahedra": 1.837}, "electronic_permittivity_r2scan": 3.34, "share_of_exact_exchange": 0.3, "orbitals_of_the_edges_r2scan": {"valence": {"O 2p": 0.982, "Ga 4p": 0.006}, "conduction": {"O 2s": 0.31, "O 2p": 0.06, "Al 3s": 0.191, "Ga 4s": 0.425, "Ga 4p": 0.011}}, "gap_eV": {"r²SCAN": 4.049, "HSE06": 5.201, "dielectric-dependent hybrid": 6.473, "that hybrid with spin–orbit coupling": 6.473}, "structure_before_relaxing_A": {"symbols": ["O", "O", "O", "O", "O", "O", "O", "O", "O", "O", "O", "O", "Al", "Al", "Al", "Al", "Ga", "Ga", "Ga", "Ga"], "cell": [[11.919, 0.0, 0.0], [0.0, 2.942, 0.0], [-1.383819, 0.0, 5.579641]], "positions": [[1.814415, 0.0, 0.61376], [7.773915, 1.471, 0.61376], [5.556183, 0.0, 1.433968], [11.515683, 1.471, 1.433968], [9.252284, 0.0, 2.438303], [3.292784, 1.471, 2.438303], [1.282897, 0.0, 3.141338], [7.242397, 1.471, 3.141338], [4.978999, 0.0, 4.145673], [-0.980501, 1.471, 4.145673], [8.720766, 0.0, 4.96588], [2.761266, 1.471, 4.96588], [7.432021, 0.0, 1.752007], [1.472521, 1.471, 1.752007], [3.10316, 0.0, 3.827634], [9.06266, 1.471, 3.827634], [10.562607, 0.0, 1.143826], [4.603107, 1.471, 1.143826], [-0.027426, 0.0, 4.435814], [5.932074, 1.471, 4.435814]]}, "structure_after_relaxing_A": {"symbols": ["O", "O", "O", "O", "O", "O", "O", "O", "O", "O", "O", "O", "Al", "Al", "Al", "Al", "Ga", "Ga", "Ga", "Ga"], "cell": [[11.919, 0.0, 0.0], [0.0, 2.942, 0.0], [-1.408656, 0.0, 5.567776]], "positions": [[1.816397, 0.0, 0.659061], [7.775897, 1.471, 0.659061], [5.603683, 0.0, 1.434773], [11.563183, 1.471, 1.434773], [9.21869, 0.0, 2.45013], [3.25919, 1.471, 2.45013], [1.291655, 0.0, 3.117647], [7.251155, 1.471, 3.117647], [4.906662, 0.0, 4.133003], [-1.052838, 1.471, 4.133003], [8.693948, 0.0, 4.908715], [2.734448, 1.471, 4.908715], [7.417146, 0.0, 1.777018], [1.457646, 1.471, 1.777018], [3.093198, 0.0, 3.790758], [9.052698, 1.471, 3.790758], [10.527622, 0.0, 1.119684], [4.568122, 1.471, 1.119684], [-0.017277, 0.0, 4.448092], [5.942223, 1.471, 4.448092]]}}, {"material": "β-Al₁.₅Ga₀.₅O₃", "is_an_ordered_model_of_an_alloy": true, "strains_along_the_cell_vectors_in_the_plane_percent": [0.0, 0.0], "principal_strains_in_the_plane_percent": [0.0, 0.0], "strain_along_the_growth_percent": -0.12, "mean_bonds_A": {"Al–O": 1.928, "Al–O in tetrahedra": 1.771, "Ga–O in tetrahedra": 1.837}, "electronic_permittivity_r2scan": 3.16, "share_of_exact_exchange": 0.317, "orbitals_of_the_edges_r2scan": {"valence": {"O 2p": 0.98, "Al 3p": 0.01}, "conduction": {"O 2s": 0.3, "O 2p": 0.085, "Al 3s": 0.257, "Al 3p": 0.016, "Ga 4s": 0.339}}, "gap_eV": {"r²SCAN": 4.451, "HSE06": 5.584, "dielectric-dependent hybrid": 7.041, "that hybrid with spin–orbit coupling": 7.041}, "structure_before_relaxing_A": {"symbols": ["O", "O", "O", "O", "O", "O", "O", "O", "O", "O", "O", "O", "Al", "Al", "Al", "Al", "Al", "Ga", "Al", "Ga"], "cell": [[11.919, 0.0, 0.0], [0.0, 2.942, 0.0], [-1.369916, 0.0, 5.498929]], "positions": [[1.815944, 0.0, 0.604882], [7.775444, 1.471, 0.604882], [5.559756, 0.0, 1.413225], [11.519256, 1.471, 1.413225], [9.25836, 0.0, 2.403032], [3.29886, 1.471, 2.403032], [1.290724, 0.0, 3.095897], [7.250224, 1.471, 3.095897], [4.989329, 0.0, 4.085704], [-0.970171, 1.471, 4.085704], [8.73314, 0.0, 4.894047], [2.77364, 1.471, 4.894047], [7.436386, 0.0, 1.726664], [1.476886, 1.471, 1.726664], [3.112698, 0.0, 3.772265], [9.072198, 1.471, 3.772265], [10.565457, 0.0, 1.12728], [4.605957, 1.471, 1.12728], [-0.016373, 0.0, 4.371649], [5.943127, 1.471, 4.371649]]}, "structure_after_relaxing_A": {"symbols": ["O", "O", "O", "O", "O", "O", "O", "O", "O", "O", "O", "O", "Al", "Al", "Al", "Al", "Al", "Ga", "Al", "Ga"], "cell": [[11.919, 0.0, 0.0], [0.0, 2.942, 0.0], [-1.387633, 0.0, 5.492395]], "positions": [[1.727608, -0.0, 0.600031], [7.792069, 1.471, 0.639544], [5.633842, 0.0, 1.432929], [11.488919, 1.471, 1.406764], [9.287305, 0.0, 2.391076], [3.22458, 1.471, 2.393696], [1.244062, -0.0, 3.101319], [7.306787, 1.471, 3.098699], [4.897525, -0.0, 4.059466], [-0.957552, 1.471, 4.085631], [8.803759, 0.0, 4.892364], [2.739298, 1.471, 4.852851], [7.465743, 0.0, 1.759684], [1.407232, 1.471, 1.727306], [3.065624, -0.0, 3.732711], [9.124135, 1.471, 3.765089], [10.564383, -0.0, 1.12047], [4.591898, 1.471, 1.123954], [-0.033016, 0.0, 4.371924], [5.939469, 1.471, 4.368441]]}}], "superlattice": {"thicknesses_A": {"β-Al₁.₅Ga₀.₅O₃": 13.7, "β-AlGaO₃": 13.9}, "atoms_held": [1, 4, 7, 10, 13, 16, 19, 21, 23, 25, 26, 28, 31, 34, 37, 39, 41, 44, 46, 48, 51, 53, 54, 56, 58, 60, 63, 66, 69, 72, 75, 78, 80, 82, 85, 88, 91, 93, 95, 98], "structure_before_relaxing_A": {"symbols": ["O", "O", "O", "O", "O", "O", "O", "O", "O", "O", "O", "O", "O", "O", "O", "O", "O", "O", "O", "O", "O", "O", "O", "O", "O", "O", "O", "O", "O", "O", "Al", "Al", "Al", "Al", "Al", "Al", "Al", "Al", "Al", "Al", "Al", "Al", "Al", "Ga", "Ga", "Ga", "Al", "Al", "Ga", "Ga", "O", "O", "O", "O", "O", "O", "O", "O", "O", "O", "O", "O", "O", "O", "O", "O", "O", "O", "O", "O", "O", "O", "O", "O", "O", "O", "O", "O", "O", "O", "Al", "Al", "Al", "Al", "Al", "Al", "Al", "Al", "Al", "Al", "Ga", "Ga", "Ga", "Ga", "Ga", "Ga", "Ga", "Ga", "Ga", "Ga"], "cell": [[11.919, 0.0, 0.0], [0.0, 2.942, 0.0], [4.928278, 0.0, 27.650428]], "positions": [[1.727608, 0.0, 0.600031], [12.258975, 0.0, 6.092426], [10.871342, 0.0, 11.584821], [7.792069, 1.471, 0.639544], [6.404436, 1.471, 6.131939], [5.016803, 1.471, 11.624334], [5.633842, 0.0, 1.432929], [4.246209, 0.0, 6.925324], [2.858576, 0.0, 12.417719], [11.488919, 1.471, 1.406764], [10.101286, 1.471, 6.899159], [8.713653, 1.471, 12.391554], [9.287305, 0.0, 2.391076], [7.899672, 0.0, 7.883471], [6.512039, 0.0, 13.375866], [3.22458, 1.471, 2.393696], [1.836947, 1.471, 7.886091], [12.368314, 1.471, 13.378486], [1.244062, 0.0, 3.101319], [11.775429, 0.0, 8.593714], [7.306787, 1.471, 3.098699], [5.919154, 1.471, 8.591094], [4.897525, 0.0, 4.059466], [3.509892, 0.0, 9.551861], [10.961448, 1.471, 4.085631], [9.573815, 1.471, 9.578026], [8.803759, 0.0, 4.892364], [7.416126, 0.0, 10.384759], [2.739298, 1.471, 4.852851], [13.270665, 1.471, 10.345246], [7.465743, 0.0, 1.759684], [6.07811, 0.0, 7.252079], [4.690477, 0.0, 12.744474], [1.407232, 1.471, 1.727306], [11.938599, 1.471, 7.219701], [10.550966, 1.471, 12.712096], [3.065624, 0.0, 3.732711], [1.677991, 0.0, 9.225106], [9.124135, 1.471, 3.765089], [7.736502, 1.471, 9.257484], [10.564383, 0.0, 1.12047], [9.17675, 0.0, 6.612865], [7.789117, 0.0, 12.10526], [4.591898, 1.471, 1.123954], [3.204265, 1.471, 6.616349], [13.735632, 1.471, 12.108744], [11.885984, 0.0, 4.371924], [10.498351, 0.0, 9.864319], [5.939469, 1.471, 4.368441], [4.551836, 1.471, 9.860836], [9.561986, 0.0, 17.173936], [8.15333, 0.0, 22.741712], [3.602486, 1.471, 17.173936], [14.11283, 1.471, 22.741712], [13.349272, 0.0, 17.949648], [11.940616, 0.0, 23.517424], [7.389772, 1.471, 17.949648], [5.981116, 1.471, 23.517424], [5.045279, 0.0, 18.965005], [15.555623, 0.0, 24.532781], [11.004779, 1.471, 18.965005], [9.596123, 1.471, 24.532781], [10.4459, 0.0, 14.064746], [9.037244, 0.0, 19.632522], [7.628588, 0.0, 25.200298], [4.4864, 1.471, 14.064746], [14.996744, 1.471, 19.632522], [13.588088, 1.471, 25.200298], [14.060907, 0.0, 15.080102], [12.652251, 0.0, 20.647878], [11.243595, 0.0, 26.215654], [8.101407, 1.471, 15.080102], [6.692751, 1.471, 20.647878], [5.284095, 1.471, 26.215654], [5.929193, 0.0, 15.855814], [4.520537, 0.0, 21.42359], [15.030881, 0.0, 26.991366], [11.888693, 1.471, 15.855814], [10.480037, 1.471, 21.42359], [9.071381, 1.471, 26.991366], [15.162735, 0.0, 18.291893], [13.754079, 0.0, 23.859669], [9.203235, 1.471, 18.291893], [7.794579, 1.471, 23.859669], [12.247443, 0.0, 14.737857], [10.838787, 0.0, 20.305633], [9.430131, 0.0, 25.873409], [6.287943, 1.471, 14.737857], [4.879287, 1.471, 20.305633], [15.389631, 1.471, 25.873409], [6.354211, 0.0, 17.634559], [4.945555, 0.0, 23.202335], [12.313711, 1.471, 17.634559], [10.905055, 1.471, 23.202335], [9.136968, 0.0, 15.395191], [7.728312, 0.0, 20.962967], [6.319656, 0.0, 26.530743], [3.177468, 1.471, 15.395191], [13.687812, 1.471, 20.962967], [12.279156, 1.471, 26.530743]]}, "structure_after_relaxing_A": {"symbols": ["O", "O", "O", "O", "O", "O", "O", "O", "O", "O", "O", "O", "O", "O", "O", "O", "O", "O", "O", "O", "O", "O", "O", "O", "O", "O", "O", "O", "O", "O", "Al", "Al", "Al", "Al", "Al", "Al", "Al", "Al", "Al", "Al", "Al", "Al", "Al", "Ga", "Ga", "Ga", "Al", "Al", "Ga", "Ga", "O", "O", "O", "O", "O", "O", "O", "O", "O", "O", "O", "O", "O", "O", "O", "O", "O", "O", "O", "O", "O", "O", "O", "O", "O", "O", "O", "O", "O", "O", "Al", "Al", "Al", "Al", "Al", "Al", "Al", "Al", "Al", "Al", "Ga", "Ga", "Ga", "Ga", "Ga", "Ga", "Ga", "Ga", "Ga", "Ga"], "cell": [[11.919, 0.0, 0.0], [0.0, 2.942, 0.0], [4.928278, 0.0, 27.650428]], "positions": [[1.761543, 0.0, 0.641657], [12.258975, 0.0, 6.092426], [10.880004, -0.0, 11.57928], [7.789145, 1.471, 0.634579], [6.404436, 1.471, 6.131939], [5.008667, 1.471, 11.621243], [5.62519, -0.0, 1.422246], [4.246209, 0.0, 6.925324], [2.850437, -0.0, 12.412036], [11.489674, 1.471, 1.378585], [10.101286, 1.471, 6.899159], [8.715686, 1.471, 12.411638], [9.287618, -0.0, 2.384975], [7.899672, 0.0, 7.883471], [6.492294, -0.0, 13.372172], [3.230761, 1.471, 2.403202], [1.836947, 1.471, 7.886091], [12.384922, 1.471, 13.388004], [1.242298, 0.0, 3.104213], [11.775429, 0.0, 8.593714], [7.30376, 1.471, 3.093634], [5.919154, 1.471, 8.591094], [4.900408, 0.0, 4.062928], [3.509892, 0.0, 9.551861], [10.963549, 1.471, 4.078203], [9.573815, 1.471, 9.578026], [8.803759, 0.0, 4.892364], [7.421979, 0.0, 10.391014], [2.739298, 1.471, 4.852851], [13.268766, 1.471, 10.342503], [7.459621, -0.0, 1.752662], [6.07811, 0.0, 7.252079], [4.672407, -0.0, 12.736439], [1.404349, 1.471, 1.74731], [11.938599, 1.471, 7.219701], [10.563618, 1.471, 12.707328], [3.073867, 0.0, 3.733267], [1.677991, 0.0, 9.225106], [9.123052, 1.471, 3.759483], [7.736502, 1.471, 9.257484], [10.553299, -0.0, 1.097978], [9.17675, 0.0, 6.612865], [7.78879, 0.0, 12.116421], [4.581856, 1.471, 1.109154], [3.204265, 1.471, 6.616349], [13.733283, 1.471, 12.105495], [11.885984, 0.0, 4.371924], [10.498564, -0.0, 9.861145], [5.939469, 1.471, 4.368441], [4.550481, 1.471, 9.858392], [9.567955, 0.0, 17.180215], [8.15333, 0.0, 22.741712], [3.600199, 1.471, 17.171177], [14.11283, 1.471, 22.741712], [13.349272, 0.0, 17.949648], [11.943552, 0.0, 23.521653], [7.389772, 1.471, 17.949648], [5.984076, 1.471, 23.507216], [5.045279, 0.0, 18.965005], [15.553187, 0.0, 24.534505], [11.004779, 1.471, 18.965005], [9.593801, 1.471, 24.528164], [10.42525, -0.0, 14.059461], [9.037244, 0.0, 19.632522], [7.629725, -0.0, 25.192963], [4.50255, 1.471, 14.0733], [14.996744, 1.471, 19.632522], [13.594296, 1.471, 25.211929], [14.052548, -0.0, 15.074328], [12.652251, 0.0, 20.647878], [11.233395, -0.0, 26.206917], [8.103059, 1.471, 15.102962], [6.692751, 1.471, 20.647878], [5.287271, 1.471, 26.179943], [5.936697, -0.0, 15.850338], [4.520537, 0.0, 21.42359], [15.073681, 0.0, 27.033176], [11.879261, 1.471, 15.852668], [10.480037, 1.471, 21.42359], [9.066064, 1.471, 26.986826], [15.162735, 0.0, 18.291893], [13.762427, 0.0, 23.860074], [9.203235, 1.471, 18.291893], [7.793995, 1.471, 23.853151], [12.229202, -0.0, 14.729563], [10.838787, 0.0, 20.305633], [9.422932, -0.0, 25.866664], [6.300956, 1.471, 14.733781], [4.879287, 1.471, 20.305633], [15.388541, 1.471, 25.893724], [6.354503, -0.0, 17.63133], [4.945555, 0.0, 23.202335], [12.312206, 1.471, 17.632071], [10.905055, 1.471, 23.202335], [9.138029, 0.0, 15.406023], [7.728312, 0.0, 20.962967], [6.309262, -0.0, 26.505739], [3.174819, 1.471, 15.391797], [13.687812, 1.471, 20.962967], [12.267527, 1.471, 26.516111]]}}, "run_times": ["r²SCAN relaxation of a strained layer in the DFT code, 2 runs (20 atoms): 24 s each on 16 vCPUs (Intel Xeon).", "r²SCAN bands and permittivity of a strained layer in the DFT code, 2 runs (20 atoms): 84 to 117 s each on 16 vCPUs (AMD EPYC, Intel Xeon).", "r²SCAN, HSE06, dielectric-dependent hybrid and spin–orbit levels of a strained layer in the DFT code, 2 runs (20 atoms): 66 to 73 s each on 16 vCPUs (AMD EPYC, Intel Xeon).", "r²SCAN relaxation of the superlattice (100 atoms): 47 s on 16 vCPUs (AMD EPYC)."]}